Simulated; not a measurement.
{"formula": "AgZnGaS3", "space_group": "Cm", "property": "infrared spectrum", "method": {"name": "r²SCAN, from the harmonic vibrations at Γ and the Born charges", "program": "dft", "known_error": "In our tests of r²SCAN on 200 measured infrared and Raman lines of 41 crystals, half of the frequencies were within 1.6% and nine in ten within 7%, soft ones worst, but no intensity was compared with a measurement."}, "notes": ["By symmetry, the optical modes are 10A′ + 5A″, seen in both Raman and infrared spectra.", "Only a few kinds of bond are examined in naming a mode's motion, so it may also stretch others.", "The lines are at their harmonic, transverse frequencies. Stability away from Γ wasn't calculated. Intensities are areas, averaged over directions and for a mole of the formula as it's written. A relative one has the largest as 100. Brackets give the direction of the field that is absorbed. Only the main shares of the kinetic energy are given.", "The remaining notes are on the crystal's structure and ground state.", "r²SCAN puts Cu's and Ag's filled d levels too high, so such a compound's gap is typically 0.6 to 1.1 eV too narrow, and can close."], "structure": {"cell": {"a": 12.933, "b": 3.798, "c": 5.666, "beta": 115.86}, "sites": [["Ag", "2a", 0, 0, 0], ["Zn", "2a", 0.3326, 0, 0.3155], ["Ga", "2a", 0.6638, 0, 0.6643], ["S", "2a", 0.1777, 0, 0.4378], ["S", "2a", 0.4986, 0, 0.6981], ["S", "2a", 0.8182, 0, 0.0662]], "relaxed_in": "r²SCAN", "starting_structure": "a calculated one, made by putting other elements into a structure from the Materials Project or the Crystallography Open Database and relaxing it with the learned potential PET-OMat"}, "values": {"infrared_active_lines": 15, "strongest_line_cm-1": 284, "its_intensity_km_per_mol": 435, "total_intensity_km_per_mol": 1621, "highest_polar_longitudinal_frequency_cm-1": 410, "lines": [{"frequency_cm-1": 45, "symmetry": "A″ (∥ b)", "relative_intensity": 0, "raman_active": true, "kinetic_energy": "Ag 56%, Zn 18%"}, {"frequency_cm-1": 77, "symmetry": "A′ (⊥ b)", "relative_intensity": 0, "raman_active": true, "kinetic_energy": "Ag 58%, Zn 18%"}, {"frequency_cm-1": 90, "symmetry": "A″ (∥ b)", "relative_intensity": 0, "raman_active": true, "kinetic_energy": "Ga 44%, Zn 38%, S 18%"}, {"frequency_cm-1": 91, "symmetry": "A′ (⊥ b)", "relative_intensity": 0, "raman_active": true, "kinetic_energy": "Ag 49%, Zn 25%, Ga 16%"}, {"frequency_cm-1": 159, "symmetry": "A′ (⊥ b)", "relative_intensity": 11, "raman_active": true, "kinetic_energy": "Zn 42%, Ga 26%, S 17%"}, {"frequency_cm-1": 176, "symmetry": "A′ (⊥ b)", "relative_intensity": 3, "raman_active": true, "kinetic_energy": "Zn 43%, Ga 29%, S 20%"}, {"frequency_cm-1": 191, "symmetry": "A″ (∥ b)", "relative_intensity": 28, "raman_active": true, "kinetic_energy": "S 85%"}, {"frequency_cm-1": 240, "symmetry": "A′ (⊥ b)", "relative_intensity": 13, "raman_active": true, "kinetic_energy": "S 94%"}, {"frequency_cm-1": 254, "symmetry": "A′ (⊥ b)", "relative_intensity": 52, "raman_active": true, "kinetic_energy": "S 69%, Ga 17%"}, {"frequency_cm-1": 284, "symmetry": "A″ (∥ b)", "relative_intensity": 100, "raman_active": true, "kinetic_energy": "S 72%, Ga 18%", "motion": "stretches Ga–S"}, {"frequency_cm-1": 300, "symmetry": "A′ (⊥ b)", "relative_intensity": 73, "raman_active": true, "kinetic_energy": "S 68%, Zn 18%", "motion": "stretches Zn–S"}, {"frequency_cm-1": 303, "symmetry": "A″ (∥ b)", "relative_intensity": 0, "raman_active": true, "kinetic_energy": "S 82%", "motion": "stretches Zn–S"}, {"frequency_cm-1": 326, "symmetry": "A′ (⊥ b)", "relative_intensity": 16, "raman_active": true, "kinetic_energy": "S 91%", "motion": "stretches Zn–S and Ga–S"}, {"frequency_cm-1": 359, "symmetry": "A′ (⊥ b)", "relative_intensity": 30, "raman_active": true, "kinetic_energy": "S 85%", "motion": "stretches Ga–S"}, {"frequency_cm-1": 386, "symmetry": "A′ (⊥ b)", "relative_intensity": 46, "raman_active": true, "kinetic_energy": "S 80%, Ga 18%", "motion": "stretches Ga–S"}]}, "ground_state": {"method": "r²SCAN", "program": "dft", "energy_above_hull_meV_per_atom": 22, "magnetic_order": "none"}, "notes_on_the_results": {"notes": ["The Born charges, as means over directions and each element's atoms, are 0.99 for Ag, 2.09 for Zn, 2.72 for Ga and −1.93 for S. A line's dipole needn't follow from the mean Born charges, since their principal values run from −2.57 to −1.31 for S."]}, "run_times": {"this_property": ["r²SCAN DFPT Γ-point phonons, permittivity and Born charges with their ground state (6 atoms, 200 k-points, 1,372-point k-mesh for the density and further k-points of its own for the field's response): 49 s on 16 vCPUs (AMD EPYC)."]}}